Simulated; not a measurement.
{"property": "adsorption energy", "adsorbate": "La(iPrCp)3", "adsorbate_name": "tris(isopropylcyclopentadienyl)lanthanum", "adsorbate_formula": "C24H33La", "surface": "α-cristobalite SiO₂(101) with 4.9 single silanols per nm²", "definition": "The energy of the slab with one adsorbate, less those of the relaxed clean slab and the free adsorbate, so that a negative one means binding. It has no zero-point, thermal or spin–orbit term.", "method": "Plane-wave PAW DFT, with a dipole correction and Gaussian smearing of 0.01 eV, extrapolated to none. r²SCAN+rVV10 relaxed the slabs at a cutoff of 570 eV with the Γ point. rev-vdW-DF2, RPBE-D3, HSE06-D3 and ωB97M-V are self-consistent single points on those structures, at 510 eV (570 for ωB97M-V). D3 is the dftd3 library's, with zero damping for RPBE and Becke–Johnson damping for HSE06. The free adsorbate is in a box, at Γ, relaxed from a conformer that the learned potential OrbMol chose. The DFT code's cutoffs are the middle of a smooth edge, and its single points have its search for lower electronic states. The slab's runs have no spin, and that with the adsorbate was tested for a magnetic state.", "slab": "The slab was cut from the bulk crystal, with two sheets of tetrahedra. Its lowest layers are held at the bulk's places, and their cut bonds are capped with H. Its top was annealed with the learned potential PET-MAD-S 1.6, and r²SCAN+rVV10 then chose among several forms. Its cell has 64 O, 32 Si and 16 H, and one adsorbate on one side, which is 0.61 per nm².", "search": "The learned potential PET-MAD with D3 and another learned potential proposed poses from 240 starts and 48 further moves. DFT took a few steps in 14 trials, and went on to relax 5. The search was for the whole molecule, and didn't look for its reactions, whose products may lie much lower. A further search with PET-MAD, from 80 more starts, let the molecule's ligands slip on its metal, and DFT's trials include its best whole poses. Starts were put in contact, so a barrier may lie between the gas and a structure here.", "known_errors": "Against 14 measured energies of small molecules on hydroxylated silica, r²SCAN+rVV10 failed our check. It missed them by 0.51 eV on average (95% of their mean), mostly binding too strongly, and changes between like cases by 0.30 eV (326%). The other methods' errors in the energies were 83% in rev-vdW-DF2, 78% in RPBE-D3, 101% in HSE06-D3 and 93% in ωB97M-V. All but one of those cases set a powder against the best site of a small patch of glass, which has deep hollows and strained Si. They leave out additions across a Si–O bond, by a rule made after the first results. On quartz, the one crystal, r²SCAN+rVV10's error was 5%. None of those adsorbates had La. In 76 adsorptions of molecules on silicon and, less often, its oxide and nitride, mostly weak ones, the mean differences from our values corrected to CCSD(T) were 8% (0.05 eV) for r²SCAN+rVV10, 10% for rev-vdW-DF2, 12% for ωB97M-V, 15% for RPBE-D3 and 17% for HSE06-D3. In 70 random cases, two searches that were at least as thorough as this one differed by over 0.05 eV in five (by up to 1.2 eV, or about 50%), and in a sixth only one of them found a minimum with the molecule whole. So a lower structure is missed in a few per cent or more. In 25 cases, 1.3 to 2 times the area moved the energy by 0.02 eV on average (1%), and 0.19 at most. In 27 cases on nine crystalline faces, a slab half as thick again moved it by 0.01 eV on average (1%) and 0.08 at most, but on rutile TiO₂(110) the thickness moved it by up to 0.3 eV (12%).", "adsorption_energy_eV": {"r²SCAN+rVV10": -1.61, "rev-vdW-DF2": -1.42, "RPBE-D3": -1.38, "HSE06-D3": -1.73, "ωB97M-V": -1.7}, "agreement": "The 5 functionals agree on the sign. They span 0.35 eV, or 22% of r²SCAN+rVV10's value.", "log10_of_the_desorption_rate_per_s": {"about": "Only an estimate, which takes the binding energy for the barrier. Its prefactor of 1e16 per second is assumed, and could be off by two or three powers of ten. Each 0.1 eV of error in the energy is about another, and r²SCAN+rVV10 mostly binds too strongly, so the true rate is probably higher, and may lie outside the range. A reaction may come first.", "150 °C": {"r²SCAN+rVV10": -3, "range_over_the_functionals": [-5, 0]}, "300 °C": {"r²SCAN+rVV10": 2, "range_over_the_functionals": [1, 4]}}, "in_r²SCAN+rVV10": {"geometry": {"about": "A bond here is a distance within 0.4 Å of the sum of two covalent radii, or 0.3 Å with H.", "binding": "Its La is bonded to 1 O of the surface.", "bonds_to_the_surface": {"adsorbate La (which had bonds to 15 C) to surface O (which had bonds to 1 H and 1 Si)": {"ang": [2.65], "bond_index_ICOBI": [0.26]}}, "height_of_its_lowest_C_over_the_outermost_O_ang": 0.89, "its_most_changed_bonds_free_and_adsorbed_ang": {"La–C": [[2.844, 2.918], [2.861, 2.93], [2.846, 2.91], [2.831, 2.872]], "C–C": [[1.525, 1.538], [1.41, 1.422], [1.524, 1.534], [1.417, 1.426]]}, "largest_move_in_the_slab_but_for_H_ang": {"O": 0.46}, "shortest_distance_to_its_periodic_images_ang": 3.44}, "parts_of_the_energy_eV": {"straining_the_slab": 0.32, "straining_the_adsorbate": 0.35, "between_its_periodic_images_without_the_slab": -0.04, "joining_the_two_in_those_shapes": -2.24}, "rVV10's_term_within_the_whole_eV": -0.79, "bader_charges_e": {"net_on_the_adsorbate's_atoms": 0.07, "at_its_closest_bonds_before_and_after": {"adsorbate La (which had bonds to 15 C)": [1.84, 1.89], "surface O (which had bonds to 1 H and 1 Si)": [-1.45, -1.47]}}, "dipole_of_the_free_adsorbate_debye": 0.3, "shift_of_the_vacuum_level_on_adsorption_eV": -0.1, "other_relaxed_structures": [{"binding": "Its La is bonded to 1 O of the surface.", "closest_bonds": ["adsorbate La (which had bonds to 15 C) to surface O (which had bonds to 1 H and 1 Si), 2.68 Å"], "energy_from_the_same_zero_eV": -1.53}, {"binding": "No atom of it is within bonding distance of the surface, and it has no ordinary hydrogen bond.", "energy_from_the_same_zero_eV": -1.24}], "structure": {"about": "In Å, from the slab's nearest atom, with z along the outward normal.", "cell_ang": [[12.857, 0.0, 0.0], [-2.052, 12.692, 0.0], [0.0, 0.0, 32.0]], "adsorbate": ["La 1.26 4.37 2.14", "C 1.16 1.54 2.42", "C -0.20 1.90 2.64", "C -1.39 1.44 1.83", "C -2.71 1.99 2.34", "C -1.46 -0.10 1.81", "C -0.24 2.62 3.85", "C 1.07 2.69 4.38", "C 1.92 2.00 3.51", "H 1.55 0.97 1.59", "H -1.29 1.78 0.79", "H -3.54 1.65 1.71", "H -2.72 3.08 2.35", "H -2.90 1.65 3.36", "H -1.76 -0.47 2.80", "H -2.20 -0.45 1.08", "H -0.49 -0.57 1.61", "H -1.13 3.01 4.32", "H 1.35 3.15 5.33", "H 2.99 1.85 3.64", "C 3.46 5.81 1.06", "C 3.68 5.87 2.46", "C 3.69 7.13 3.30", "C 3.48 6.84 4.78", "C 5.00 7.89 3.08", "C 4.01 4.56 2.89", "C 4.03 3.71 1.77", "C 3.68 4.47 0.64", "H 3.14 6.63 0.44", "H 2.87 7.77 2.96", "H 4.32 6.27 5.19", "H 2.56 6.28 4.97", "H 3.42 7.78 5.35", "H 5.13 8.15 2.02", "H 5.85 7.29 3.38", "H 5.01 8.82 3.65", "H 4.25 4.27 3.91", "H 4.25 2.65 1.77", "H 3.57 4.08 -0.36", "C 0.09 6.87 3.08", "C -1.01 5.98 3.09", "C -1.89 5.66 4.26", "C -1.14 5.66 5.59", "C -3.05 6.67 4.31", "C -1.27 5.63 1.74", "C -0.37 6.35 0.91", "C 0.46 7.12 1.74", "H 0.52 7.35 3.95", "H -2.33 4.67 4.11", "H -0.74 6.66 5.81", "H -0.30 4.96 5.58", "H -1.81 5.39 6.41", "H -3.62 6.65 3.38", "H -3.73 6.44 5.14", "H -2.67 7.68 4.45", "H -2.02 4.93 1.41", "H -0.33 6.34 -0.17", "H 1.24 7.79 1.40"], "nearest_atoms_of_the_slab": ["H 0.00 0.00 0.00", "H -2.65 6.74 0.41", "H 5.34 6.19 0.03", "H 0.48 2.53 -0.29", "O -0.82 5.01 -2.06", "H 5.91 8.96 -0.18", "O 1.77 5.28 -1.70", "H -3.59 4.16 -0.49", "O 4.27 5.38 -2.53", "O 0.53 3.50 -0.26", "O 0.47 0.34 -0.77", "Si 0.55 4.22 -1.74", "O -3.39 6.74 -0.22", "O 2.92 1.91 -2.07", "O -3.24 3.28 -0.65", "O 2.95 7.60 -2.23", "O 5.56 9.86 -0.30", "O 5.86 6.58 -0.70", "O 2.34 9.64 -0.63", "O 4.12 0.43 -0.20", "O -1.92 8.44 -1.65", "O 5.50 2.10 -1.65", "Si 2.81 6.05 -2.67", "O -3.62 -1.12 -1.63", "H 3.25 9.72 -0.32", "O -2.52 1.26 -2.13", "H 3.86 -0.49 -0.13", "Si 5.78 5.81 -2.13"]}}, "orbital_levels_from_the_vacuum_eV": {"about": "A thin slab's edges differ from a thick crystal's, and may be those of either face. An empty level within 1.2 eV of the vacuum is left out.", "r²SCAN+rVV10": {"clean_slab_over_the_whole_zone": {"highest_filled": -8.31, "lowest_empty": -1.59}, "free_adsorbate": {"highest_filled": -4.98, "lowest_empty": -1.45}, "with_the_adsorbate_on_the_mesh": {"highest_filled": -5.0, "lowest_empty": -1.45, "shares_of_those_on_the_adsorbate": [0.99, 0.57]}}, "HSE06": {"clean_slab_over_the_whole_zone": {"highest_filled": -9.17, "lowest_empty": -1.4}, "free_adsorbate": {"highest_filled": -5.36}, "with_the_adsorbate_on_the_mesh": {"highest_filled": -5.36, "shares_of_those_on_the_adsorbate": [0.99]}}}, "runs_below": "They are those on the slab with its adsorbate, and any that ran out of memory. The references' had like inputs, and are left out with their warnings. The first steps were stopped after six on purpose, which the DFT code can call a failure.", "run_times": ["relaxations with a learned potential, and not DFT (170 atoms): 85 s on one shared H100.", "search for poses with the learned potential PET-MAD-S 1.6.0 and D3, 2 runs (170 atoms): 1,849 to 3,024 s each on 16 vCPUs (AMD EPYC, Intel Xeon).", "r²SCAN+rVV10 first steps from several poses in the DFT code, 4 runs (170 atoms): 295 to 603 s each on 8 vCPUs (AMD EPYC).", "r²SCAN+rVV10 relaxation, 6 runs (170 atoms): 181 to 427 s each on 8 vCPUs (AMD EPYC, Intel Xeon).", "run in the DFT code that needed more memory, 4 runs: 91 to 446 s each on 8 vCPUs (AMD EPYC).", "r²SCAN+rVV10 single point, 3 runs (170 atoms): 61 to 131 s each on 16 vCPUs (AMD EPYC).", "rev-vdW-DF2 and RPBE single points (170 atoms): 203 s on 8 vCPUs (Intel Xeon).", "HSE06 single point (170 atoms): 315 s on 8 vCPUs (AMD EPYC).", "ωB97M-V single point (170 atoms): 655 s on 16 vCPUs (AMD EPYC)."]}